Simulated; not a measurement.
{"material": "YGa on AlN(0001)", "family": "contacts to nitride semiconductors", "design": {"semiconductor": "AlN", "face": "(0001)", "contact": "YGa"}, "name": "YGa on AlN(0001)", "semiconductor": "AlN", "semiconductor_face": "(0001)", "contact": "YGa", "contact_structure": "relaxed from COD 2310244", "contact_space_group": "Cmcm", "spin": "none, so any magnetic order is left out", "terminating_element": null, "segregated_element": null, "method": "Periodic cells of alternating semiconductor and contact, each with two interfaces and its own orientation of the contact, which takes the strain. The learned potential PET-MAD chose each cell's endings and arrangement. Our DFT code then relaxed all but the semiconductor's middle in r²SCAN (PAW, 480 eV). A barrier joins r²SCAN's Fermi level to the bulk's HSE06 band edges through the electrostatic potential in that middle, with spin–orbit coupling in the valence edge. It is the named face's, and the interface energy is the mean of that face's and the opposite one's. The interface energy is against the bulk semiconductor and the strained contact, whose strain energy is the learned potential's, at the chemical potentials given, which are in the middle of any range that is left free, and against the pure element for any added atoms. That with no reservoir has each cell at the potentials that favour it least, of those that the two crystals allow. A relaxation has settled once its forces are under 0.12 eV/Å and the next step promises under 0.03 eV, or once they are under 0.35 eV/Å and two steps have gained under 0.03 eV.", "check_against_measurements": {"summary": "This method failed its comparison with measurements on such contacts. Against published electron barriers of 13 contacts on GaN and AlN, it was 1.16 eV off (root mean square), though studies of n-type and p-type layers differ by more than that among themselves. Within one study, the difference between two contacts was 1.00 eV off, which is worse than the 0.42 eV of predicting none. AlGaN₂, BN, most compounds and interface energies are unchecked. That comparison came before the search was made to favour stoichiometric faces, and a rerun of most of its cases was still worse than predicting none. The calculated gaps of GaN and AlN are 3.15 and 5.61 eV, against a measured 3.43 (Liu et al., MRS Proceedings) and 6.02 (Physical Review B 82, 075208, 2010). So these values are this method's, and aren't known to be a real contact's.", "properties": {}}, "notes": ["on this polar face the barrier is rough, as the potential's slope in the semiconductor's middle is followed in a straight line to the face", "every interface is clean and at 0 K; the search lets the outer 3 to 4 Å of each crystal mix, which for a reactive metal can take up most or all of the contact, as that may be only 11 Å thick", "the search is short and can miss the lowest arrangement, and the barriers have no image lowering or band bending", "the k-mesh is shifted to leave out the zone's centre, so states at a band's very edge aren't sampled; a negative barrier means that the Fermi level lies in the band, and its size is rough", "VASP supplied the band edges' small steps from the k-mesh to the true extrema, and the spin–orbit shift", "in choosing the cells, any more or less N than a stoichiometric face has was priced at whichever end of the semiconductor's range of chemical potentials favours it least", "the search could add or remove outer atoms, so the element that meets the contact needn't be the one that usually ends this face"], "electron_barrier_eV": 2.23, "hole_barrier_eV": 3.38, "hse06_band_gap_eV": 5.61, "interface_energy_J_per_m2": 1.76, "interface_energy_with_no_reservoir_J_per_m2": 1.95, "values_are": "means over the cells", "cells_without_a_result": 0, "barrier_standard_error_eV": 0.16, "barrier_standard_error_is": "from the 0.27 eV by which such a contact's cells usually scatter", "chemical_potentials_against_the_elements_eV": {"Al": -1.63, "N": -1.63, "Y": -0.78, "Ga": -0.78}, "cells": [{"contact_face": "(001)", "contact_strains_percent": [-0.7, -4.6], "area_angstrom2": 66.8, "formula": "Al72Ga20N72Y22", "electron_barrier_eV": 2.24, "hole_barrier_eV": 3.37, "interface_energy_J_per_m2": 1.85, "rough_electron_barrier_at_the_opposite_face_eV": 2.24, "k_mesh": [4, 4, 1], "largest_force_eV_per_angstrom": 0.114, "relaxation_settled": true, "thickest_mixed_layer_angstrom": 0.0, "contact_atoms": 42, "contact_atoms_over_3.6_angstrom_from_the_semiconductors": 30, "structure_from_the_learned_potential": {"lattice_angstrom": [[-1.553, 8.069, 0.0], [-7.765, -2.69, 0.0], [1.204, -3.204, 37.739]], "species": ["Y", "Y", "Y", "Ga", "Ga", "Ga", "Ga", "Y", "Y", "Y", "Y", "N", "N", "N", "N", "N", "N", "N", "N", "Al", "Al", "Al", "Al", "Al", "Al", "Al", "Al", "N", "N", "N", "N", "N", "N", "N", "N", "Al", "Al", "Al", "Al", "Al", "Al", "Al", "Al", "N", "N", "N", "N", "N", "N", "N", "N", "Al", "Al", "Al", "Al", "Al", "Al", "Al", "Al", "N", "N", "N", "N", "N", "N", "N", "N", "Al", "Al", "Al", "Al", "Al", "Al", "Al", "Al", "N", "N", "N", "N", "N", "N", "N", "N", "Al", "Al", "Al", "Al", "Al", "Al", "Al", "Al", "N", "N", "N", "N", "N", "N", "N", "N", "Al", "Al", "Al", "Al", "Al", "Al", "Al", "Al", "N", "N", "N", "N", "N", "N", "N", "N", "Al", "Al", "Al", "Al", "Al", "Al", "Al", "Al", "N", "N", "N", "N", "N", "N", "N", "N", "Al", "Al", "Al", "Al", "Al", "Al", "Al", "Al", "N", "N", "N", "N", "N", "N", "N", "N", "Al", "Al", "Al", "Al", "Al", "Al", "Al", "Al", "Ga", "Ga", "Ga", "Ga", "Y", "Y", "Y", "Ga", "Ga", "Ga", "Y", "Y", "Y", "Y", "Y", "Y", "Ga", "Ga", "Ga", "Ga", "Ga", "Ga", "Y", "Y", "Y", "Y", "Y", "Y", "Ga", "Ga", "Ga"], "cartesian_positions_angstrom": [[-2.157, 5.162, -14.657], [-7.811, 5.857, -14.618], [-4.284, 1.334, -14.563], [-1.706, -0.191, -14.479], [-5.067, 4.336, -14.292], [-7.588, 0.727, -14.192], [-5.891, -0.04, -12.423], [-6.713, 3.014, -12.3], [-0.806, 1.151, -12.159], [-4.904, 6.506, -12.168], [-3.218, 3.522, -11.885], [-3.144, 5.306, -10.408], [-1.599, 2.658, -10.388], [-6.178, 5.395, -10.358], [-4.651, 2.715, -10.33], [-3.084, -0.091, -10.332], [-6.239, 0.02, -10.293], [-7.719, 2.732, -10.288], [-0.039, 0.068, -10.281], [-7.777, 4.557, -9.723], [-1.492, 4.51, -9.718], [-3.07, 7.128, -9.682], [-3.128, 1.676, -9.659], [-4.699, -0.9, -9.655], [-6.194, 1.791, -9.639], [-4.717, 4.494, -9.603], [-7.757, -0.854, -9.578], [-1.553, 4.478, -7.827], [-7.764, 4.502, -7.812], [-3.098, 7.149, -7.797], [-3.107, 1.773, -7.792], [-4.67, -0.894, -7.777], [-6.201, 1.791, -7.77], [-4.661, 4.481, -7.753], [-7.769, -0.876, -7.737], [-7.766, 2.705, -7.196], [-9.317, 5.373, -7.174], [-3.099, -0.022, -7.17], [-3.097, 5.371, -7.166], [-1.568, 2.699, -7.163], [-6.225, 5.381, -7.159], [-4.653, 2.682, -7.154], [-6.207, 0.009, -7.135], [-6.21, 0.001, -5.265], [-7.768, 2.691, -5.3], [-3.103, -0.005, -5.286], [-4.656, 2.686, -5.277], [-6.214, 5.378, -5.278], [-0.002, -0.002, -5.287], [-1.56, 2.693, -5.283], [-3.102, 5.376, -5.284], [-7.769, -0.898, -4.673], [-1.55, 4.484, -4.671], [-4.657, -0.898, -4.667], [-6.216, 1.797, -4.671], [-7.768, 4.482, -4.674], [-3.104, 7.17, -4.672], [-3.106, 1.789, -4.669], [-4.658, 4.482, -4.672], [-7.765, -0.897, -2.781], [-1.553, 4.483, -2.781], [-4.659, -0.897, -2.781], [-6.212, 1.793, -2.781], [-7.765, 4.483, -2.781], [-3.106, 7.173, -2.781], [-3.106, 1.793, -2.781], [-4.659, 4.483, -2.781], [-6.212, 0.0, -2.193], [-7.765, 2.69, -2.193], [-3.106, 0.0, -2.193], [-4.659, 2.69, -2.193], [-6.212, 5.38, -2.193], [0.0, 0.0, -2.193], [-1.553, 2.69, -2.193], [-3.106, 5.38, -2.193], [-6.212, 0.0, -0.294], [-7.765, 2.69, -0.294], [-3.106, 0.0, -0.294], [-4.659, 2.69, -0.294], [-6.212, 5.38, -0.294], [0.0, 0.0, -0.294], [-1.553, 2.69, -0.294], [-3.106, 5.38, -0.294], [-7.765, -0.897, 0.294], [-1.553, 4.483, 0.294], [-4.659, -0.897, 0.294], [-6.212, 1.793, 0.294], [-7.765, 4.483, 0.294], [-3.106, 7.173, 0.294], [-3.106, 1.793, 0.294], [-4.659, 4.483, 0.294], [-7.765, -0.897, 2.193], [-1.553, 4.483, 2.193], [-4.659, -0.897, 2.193], [-6.212, 1.793, 2.193], [-7.765, 4.483, 2.193], [-3.106, 7.173, 2.193], [-3.106, 1.793, 2.193], [-4.659, 4.483, 2.193], [-6.212, 0.0, 2.781], [-7.765, 2.69, 2.781], [-3.106, 0.0, 2.781], [-4.659, 2.69, 2.781], [-6.212, 5.38, 2.781], [0.0, 0.0, 2.781], [-1.553, 2.69, 2.781], [-3.106, 5.38, 2.781], [-6.223, 0.006, 4.693], [-7.756, 2.687, 4.692], [-3.107, 0.004, 4.698], [-4.664, 2.686, 4.686], [-6.216, 5.379, 4.698], [0.001, 0.008, 4.686], [-1.546, 2.684, 4.692], [-3.1, 5.376, 4.693], [-7.762, -0.898, 5.283], [-1.538, 4.475, 5.255], [-4.674, -0.888, 5.245], [-6.208, 1.792, 5.282], [-7.779, 4.477, 5.256], [-3.097, 7.177, 5.248], [-3.108, 1.809, 5.256], [-4.658, 4.474, 5.247], [-4.683, -0.881, 7.152], [-1.523, 4.467, 7.161], [-3.093, 7.179, 7.161], [-4.656, 4.471, 7.161], [-3.113, 1.826, 7.17], [-7.795, 4.476, 7.17], [-6.199, 1.789, 7.233], [-7.754, -0.904, 7.234], [-6.227, 5.38, 7.648], [-3.112, 0.016, 7.648], [-3.081, 5.367, 7.672], [-7.764, 2.693, 7.762], [-1.554, 2.69, 7.764], [-4.654, 2.7, 7.782], [-1.559, 8.063, 7.784], [-6.208, -0.0, 7.801], [-3.122, 0.026, 9.508], [-6.241, 5.383, 9.509], [-3.066, 5.358, 9.552], [-7.758, 2.71, 9.68], [-1.567, 2.676, 9.682], [-4.66, 2.734, 9.814], [-0.038, -0.019, 9.82], [-6.193, -0.01, 9.839], [-4.675, 4.604, 10.145], [-3.22, 7.127, 10.148], [-4.562, -0.951, 10.175], [-7.707, 4.508, 10.267], [-3.1, 1.732, 10.268], [-1.555, 4.486, 10.278], [-6.256, 1.835, 10.376], [-7.823, -0.876, 10.379], [-4.682, 6.296, 12.252], [-8.391, 1.272, 12.741], [-6.589, 4.663, 12.754], [-2.671, 0.697, 12.756], [-5.781, -0.242, 12.965], [-1.732, 6.956, 12.968], [-3.77, 3.416, 12.969], [-4.102, 1.218, 14.98], [-7.76, 5.638, 14.978], [-2.012, 4.755, 14.989], [-6.754, 2.675, 15.019], [-1.028, 1.834, 15.018], [-4.704, 6.299, 15.094], [-5.764, -0.257, 17.043], [-3.696, 3.342, 17.057], [-1.634, 6.927, 17.05], [-8.417, 1.287, 17.083], [-6.378, 4.854, 17.087], [-2.73, 0.414, 17.077], [-2.066, 4.796, 19.122], [-7.772, 5.68, 19.165], [-4.145, 1.186, 19.148], [-4.723, 6.316, 19.162], [-1.069, 1.825, 19.154], [-6.771, 2.724, 19.154], [-5.713, -0.278, 21.338], [-3.696, 3.318, 21.183], [-1.627, 6.909, 21.278], [-8.419, 1.327, 21.142], [-6.407, 4.872, 21.243], [-2.706, 0.398, 21.21]]}, "structure_relaxed_in_r2scan": {"lattice_angstrom": [[-1.553, 8.069, 0.0], [-7.765, -2.69, 0.0], [1.198, -3.293, 37.739]], "species": ["Y", "Y", "Y", "Ga", "Ga", "Ga", "Ga", "Y", "Y", "Y", "Y", "N", "N", "N", "N", "N", "N", "N", "N", "Al", "Al", "Al", "Al", "Al", "Al", "Al", "Al", "N", "N", "N", "N", "N", "N", "N", "N", "Al", "Al", "Al", "Al", "Al", "Al", "Al", "Al", "N", "N", "N", "N", "N", "N", "N", "N", "Al", "Al", "Al", "Al", "Al", "Al", "Al", "Al", "N", "N", "N", "N", "N", "N", "N", "N", "Al", "Al", "Al", "Al", "Al", "Al", "Al", "Al", "N", "N", "N", "N", "N", "N", "N", "N", "Al", "Al", "Al", "Al", "Al", "Al", "Al", "Al", "N", "N", "N", "N", "N", "N", "N", "N", "Al", "Al", "Al", "Al", "Al", "Al", "Al", "Al", "N", "N", "N", "N", "N", "N", "N", "N", "Al", "Al", "Al", "Al", "Al", "Al", "Al", "Al", "N", "N", "N", "N", "N", "N", "N", "N", "Al", "Al", "Al", "Al", "Al", "Al", "Al", "Al", "N", "N", "N", "N", "N", "N", "N", "N", "Al", "Al", "Al", "Al", "Al", "Al", "Al", "Al", "Ga", "Ga", "Ga", "Ga", "Y", "Y", "Y", "Ga", "Ga", "Ga", "Y", "Y", "Y", "Y", "Y", "Y", "Ga", "Ga", "Ga", "Ga", "Ga", "Ga", "Y", "Y", "Y", "Y", "Y", "Y", "Ga", "Ga", "Ga"], "cartesian_positions_angstrom": [[-2.154, 5.26, -14.703], [-7.816, 5.961, -14.68], [-4.325, 1.402, -14.594], [-1.733, -0.1, -14.472], [-5.038, 4.396, -14.272], [-7.667, 0.787, -14.121], [-5.885, 0.066, -12.386], [-6.838, 3.14, -12.33], [-0.697, 1.157, -12.15], [-4.91, 6.585, -12.212], [-3.229, 3.503, -11.934], [-3.14, 5.313, -10.367], [-1.591, 2.651, -10.348], [-6.192, 5.393, -10.321], [-4.636, 2.721, -10.283], [-3.09, -0.089, -10.268], [-6.238, 0.017, -10.248], [-7.724, 2.74, -10.248], [-0.033, 0.069, -10.21], [-7.776, 4.557, -9.696], [-1.502, 4.505, -9.725], [-3.077, 7.127, -9.677], [-3.121, 1.685, -9.658], [-4.696, -0.905, -9.65], [-6.189, 1.803, -9.66], [-4.71, 4.503, -9.612], [-7.761, -0.848, -9.555], [-1.556, 4.478, -7.804], [-7.763, 4.503, -7.768], [-3.096, 7.148, -7.763], [-3.106, 1.779, -7.765], [-4.674, -0.895, -7.747], [-6.2, 1.794, -7.756], [-4.66, 4.484, -7.733], [-7.77, -0.872, -7.701], [-7.765, 2.7, -7.205], [-9.319, 5.376, -7.175], [-3.099, -0.02, -7.181], [-3.097, 5.371, -7.168], [-1.571, 2.702, -7.162], [-6.22, 5.383, -7.16], [-4.654, 2.685, -7.166], [-6.206, 0.015, -7.139], [-6.21, 0.004, -5.25], [-7.768, 2.692, -5.289], [-3.104, -0.004, -5.276], [-4.658, 2.688, -5.267], [-6.212, 5.38, -5.263], [-0.001, -0.0, -5.27], [-1.561, 2.695, -5.266], [-3.101, 5.377, -5.268], [-7.768, -0.896, -4.684], [-1.55, 4.486, -4.679], [-4.656, -0.897, -4.677], [-6.216, 1.8, -4.682], [-7.766, 4.482, -4.684], [-3.104, 7.172, -4.683], [-3.108, 1.789, -4.68], [-4.657, 4.483, -4.682], [-7.765, -0.897, -2.781], [-1.553, 4.483, -2.781], [-4.659, -0.897, -2.781], [-6.212, 1.793, -2.781], [-7.765, 4.483, -2.781], [-3.106, 7.173, -2.781], [-3.106, 1.793, -2.781], [-4.659, 4.483, -2.781], [-6.212, 0.0, -2.193], [-7.765, 2.69, -2.193], [-3.106, 0.0, -2.193], [-4.659, 2.69, -2.193], [-6.212, 5.38, -2.193], [0.0, 0.0, -2.193], [-1.553, 2.69, -2.193], [-3.106, 5.38, -2.193], [-6.212, 0.0, -0.294], [-7.765, 2.69, -0.294], [-3.106, 0.0, -0.294], [-4.659, 2.69, -0.294], [-6.212, 5.38, -0.294], [0.0, 0.0, -0.294], [-1.553, 2.69, -0.294], [-3.106, 5.38, -0.294], [-7.765, -0.897, 0.294], [-1.553, 4.483, 0.294], [-4.659, -0.897, 0.294], [-6.212, 1.793, 0.294], [-7.765, 4.483, 0.294], [-3.106, 7.173, 0.294], [-3.106, 1.793, 0.294], [-4.659, 4.483, 0.294], [-7.765, -0.897, 2.193], [-1.553, 4.483, 2.193], [-4.659, -0.897, 2.193], [-6.212, 1.793, 2.193], [-7.765, 4.483, 2.193], [-3.106, 7.173, 2.193], [-3.106, 1.793, 2.193], [-4.659, 4.483, 2.193], [-6.212, 0.0, 2.781], [-7.765, 2.69, 2.781], [-3.106, 0.0, 2.781], [-4.659, 2.69, 2.781], [-6.212, 5.38, 2.781], [0.0, 0.0, 2.781], [-1.553, 2.69, 2.781], [-3.106, 5.38, 2.781], [-6.222, 0.006, 4.682], [-7.755, 2.686, 4.68], [-3.108, 0.004, 4.684], [-4.665, 2.685, 4.676], [-6.216, 5.38, 4.684], [0.002, 0.008, 4.677], [-1.544, 2.684, 4.68], [-3.099, 5.376, 4.682], [-7.759, -0.897, 5.3], [-1.536, 4.474, 5.268], [-4.673, -0.888, 5.259], [-6.208, 1.789, 5.299], [-7.777, 4.476, 5.267], [-3.098, 7.177, 5.259], [-3.106, 1.808, 5.266], [-4.658, 4.475, 5.259], [-4.68, -0.883, 7.151], [-1.522, 4.467, 7.157], [-3.095, 7.179, 7.154], [-4.657, 4.472, 7.154], [-3.111, 1.827, 7.16], [-7.795, 4.473, 7.161], [-6.199, 1.787, 7.227], [-7.751, -0.902, 7.228], [-6.23, 5.376, 7.674], [-3.111, 0.02, 7.673], [-3.08, 5.367, 7.692], [-7.761, 2.692, 7.79], [-1.552, 2.688, 7.789], [-4.654, 2.7, 7.81], [-1.558, 8.062, 7.81], [-6.205, -0.002, 7.838], [-3.122, 0.036, 9.52], [-6.249, 5.377, 9.522], [-3.065, 5.359, 9.556], [-7.756, 2.707, 9.692], [-1.564, 2.676, 9.69], [-4.669, 2.73, 9.776], [-0.038, -0.009, 9.777], [-6.188, -0.014, 9.838], [-4.679, 4.599, 10.169], [-3.216, 7.136, 10.17], [-4.555, -0.955, 10.205], [-7.725, 4.512, 10.308], [-3.112, 1.746, 10.307], [-1.549, 4.482, 10.309], [-6.246, 1.833, 10.417], [-7.817, -0.883, 10.412], [-4.655, 6.275, 12.261], [-8.382, 1.252, 12.755], [-6.648, 4.677, 12.78], [-2.708, 0.729, 12.776], [-5.788, -0.24, 13.009], [-1.807, 6.954, 13.079], [-3.821, 3.462, 13.076], [-4.116, 1.205, 15.003], [-7.777, 5.657, 14.999], [-2.049, 4.763, 15.046], [-6.781, 2.674, 15.062], [-1.048, 1.854, 15.07], [-4.735, 6.307, 15.135], [-5.79, -0.25, 17.034], [-3.754, 3.348, 17.084], [-1.674, 6.951, 17.054], [-8.453, 1.304, 17.099], [-6.41, 4.864, 17.114], [-2.76, 0.419, 17.099], [-2.082, 4.807, 19.112], [-7.795, 5.697, 19.167], [-4.174, 1.165, 19.154], [-4.714, 6.316, 19.157], [-1.089, 1.833, 19.15], [-6.785, 2.716, 19.146], [-5.746, -0.284, 21.353], [-3.727, 3.314, 21.162], [-1.655, 6.931, 21.277], [-8.444, 1.345, 21.124], [-6.39, 4.857, 21.178], [-2.738, 0.395, 21.208]]}}, {"contact_face": "(111)", "contact_strains_percent": [4.5, -4.3], "area_angstrom2": 66.8, "formula": "Al72Ga18N72Y21", "electron_barrier_eV": 2.24, "hole_barrier_eV": 3.37, "interface_energy_J_per_m2": 1.78, "rough_electron_barrier_at_the_opposite_face_eV": 2.15, "k_mesh": [4, 4, 1], "largest_force_eV_per_angstrom": 0.081, "relaxation_settled": true, "thickest_mixed_layer_angstrom": 0.0, "contact_atoms": 39, "contact_atoms_over_3.6_angstrom_from_the_semiconductors": 25, "structure_from_the_learned_potential": {"lattice_angstrom": [[-6.212, 0.0, 0.0], [3.106, -10.759, 0.0], [-1.905, -2.627, 36.88]], "species": ["Y", "Y", "Ga", "Ga", "Ga", "Ga", "Y", "Y", "Y", "Y", "Y", "N", "N", "N", "N", "N", "N", "N", "N", "Al", "Al", "Al", "Al", "Al", "Al", "Al", "Al", "N", "N", "N", "N", "N", "N", "N", "N", "Al", "Al", "Al", "Al", "Al", "Al", "Al", "Al", "N", "N", "N", "N", "N", "N", "N", "N", "Al", "Al", "Al", "Al", "Al", "Al", "Al", "Al", "N", "N", "N", "N", "N", "N", "N", "N", "Al", "Al", "Al", "Al", "Al", "Al", "Al", "Al", "N", "N", "N", "N", "N", "N", "N", "N", "Al", "Al", "Al", "Al", "Al", "Al", "Al", "Al", "N", "N", "N", "N", "N", "N", "N", "N", "Al", "Al", "Al", "Al", "Al", "Al", "Al", "Al", "N", "N", "N", "N", "N", "N", "N", "N", "Al", "Al", "Al", "Al", "Al", "Al", "Al", "Al", "N", "N", "N", "N", "N", "N", "N", "N", "Al", "Al", "Al", "Al", "Al", "Al", "Al", "Al", "N", "N", "N", "N", "N", "N", "N", "N", "Al", "Al", "Al", "Al", "Al", "Al", "Al", "Al", "Ga", "Ga", "Ga", "Y", "Y", "Y", "Ga", "Y", "Ga", "Ga", "Y", "Y", "Y", "Y", "Ga", "Ga", "Ga", "Ga", "Y", "Y", "Y", "Y", "Ga", "Ga", "Ga", "Ga", "Y", "Y"], "cartesian_positions_angstrom": [[-1.634, -8.41, -15.226], [-3.352, -2.981, -15.172], [-0.336, -3.635, -14.796], [1.316, -8.891, -14.548], [-3.157, -6.467, -13.728], [-4.799, -4.514, -13.206], [-2.966, -0.213, -12.727], [-3.049, -9.072, -12.229], [0.09, -7.186, -12.117], [0.333, -1.968, -12.095], [-1.966, -4.398, -12.061], [-1.516, -2.725, -10.44], [1.58, -8.073, -10.421], [-3.092, -10.739, -10.371], [-0.062, -5.475, -10.366], [-1.558, -8.108, -10.367], [-3.084, -0.03, -10.382], [-3.059, -5.289, -10.23], [-4.731, -2.63, -10.231], [1.609, -6.233, -9.72], [-1.54, -0.908, -9.726], [0.012, -9.019, -9.708], [0.003, -3.676, -9.658], [-1.597, -6.32, -9.63], [-4.633, -0.843, -9.636], [-3.172, -3.508, -9.621], [-3.105, -8.962, -9.559], [1.552, -6.277, -7.819], [-1.542, -0.906, -7.827], [0.012, -8.973, -7.816], [-0.012, -3.61, -7.786], [-3.11, -3.556, -7.76], [-4.656, -0.87, -7.766], [-1.558, -6.301, -7.76], [-3.11, -8.965, -7.734], [-3.11, -5.374, -7.18], [-0.002, -5.398, -7.167], [0.017, -10.76, -7.171], [-4.675, -2.679, -7.168], [1.54, -8.054, -7.163], [-1.55, -2.688, -7.163], [-0.006, -0.012, -7.151], [-1.535, -8.08, -7.146], [-1.548, -8.078, -5.273], [-3.109, -5.38, -5.291], [-4.666, -2.688, -5.284], [1.549, -8.066, -5.284], [0.001, -5.383, -5.284], [-1.551, -2.687, -5.282], [-3.098, -0.0, -5.287], [-0.005, -0.003, -5.276], [-3.108, -8.967, -4.671], [1.553, -6.274, -4.67], [-0.001, -3.589, -4.672], [0.004, -8.969, -4.665], [-1.555, -6.276, -4.674], [-3.109, -3.586, -4.677], [-4.657, -0.896, -4.673], [-1.553, -0.9, -4.664], [-3.106, -8.966, -2.781], [1.553, -6.276, -2.781], [0.0, -3.586, -2.781], [0.0, -8.966, -2.781], [-1.553, -6.276, -2.781], [-3.106, -3.586, -2.781], [-4.659, -0.897, -2.781], [-1.553, -0.897, -2.781], [-1.553, -8.069, -2.193], [-3.106, -5.38, -2.193], [-4.659, -2.69, -2.193], [1.553, -8.069, -2.193], [0.0, -5.38, -2.193], [-1.553, -2.69, -2.193], [-3.106, 0.0, -2.193], [0.0, 0.0, -2.193], [-1.553, -8.069, -0.294], [-3.106, -5.38, -0.294], [-4.659, -2.69, -0.294], [1.553, -8.069, -0.294], [0.0, -5.38, -0.294], [-1.553, -2.69, -0.294], [-3.106, 0.0, -0.294], [0.0, 0.0, -0.294], [-3.106, -8.966, 0.294], [1.553, -6.276, 0.294], [0.0, -3.586, 0.294], [0.0, -8.966, 0.294], [-1.553, -6.276, 0.294], [-3.106, -3.586, 0.294], [-4.659, -0.897, 0.294], [-1.553, -0.897, 0.294], [-3.106, -8.966, 2.193], [1.553, -6.276, 2.193], [0.0, -3.586, 2.193], [0.0, -8.966, 2.193], [-1.553, -6.276, 2.193], [-3.106, -3.586, 2.193], [-4.659, -0.897, 2.193], [-1.553, -0.897, 2.193], [-1.553, -8.069, 2.781], [-3.106, -5.38, 2.781], [-4.659, -2.69, 2.781], [1.553, -8.069, 2.781], [0.0, -5.38, 2.781], [-1.553, -2.69, 2.781], [-3.106, 0.0, 2.781], [0.0, 0.0, 2.781], [-1.561, -8.071, 4.677], [-3.111, -5.379, 4.727], [-4.66, -2.687, 4.684], [1.557, -8.067, 4.726], [0.008, -5.379, 4.716], [-1.549, -2.685, 4.684], [-3.11, -0.008, 4.702], [0.001, -0.0, 4.684], [-3.091, -8.984, 5.26], [1.551, -6.278, 5.273], [0.001, -3.567, 5.253], [-0.019, -8.97, 5.235], [-1.546, -6.291, 5.238], [-3.104, -3.559, 5.246], [-4.673, -0.902, 5.264], [-1.543, -0.894, 5.258], [-0.042, -8.964, 7.135], [1.55, -6.287, 7.32], [-1.536, -6.296, 7.15], [-3.093, -3.545, 7.154], [-1.536, -0.882, 7.176], [-0.0, -3.553, 7.17], [-3.078, -8.999, 7.191], [-4.686, -0.912, 7.188], [1.543, -8.19, 7.658], [-3.12, -0.005, 7.66], [-3.03, -5.323, 7.637], [-0.062, -5.313, 7.692], [-1.56, -8.071, 7.783], [-1.547, -2.658, 7.766], [-4.65, -2.69, 7.778], [0.001, -0.018, 7.81], [1.53, -8.12, 9.585], [-0.012, -10.724, 9.51], [-3.064, -5.395, 9.532], [0.038, -5.33, 9.652], [-1.547, -2.686, 9.681], [-1.574, -8.044, 9.75], [-4.624, -2.7, 9.712], [-0.018, -0.018, 9.838], [1.578, -6.302, 9.443], [-0.008, -8.989, 10.262], [-1.532, -6.217, 10.287], [-4.564, -0.886, 10.245], [-1.682, -0.898, 10.269], [-3.168, -8.925, 10.369], [-3.06, -3.671, 10.305], [0.003, -3.53, 10.376], [-0.069, -10.544, 12.433], [-1.901, -4.976, 12.523], [1.525, -8.482, 12.976], [-0.046, -0.279, 12.766], [1.312, -5.562, 12.624], [-1.604, -7.907, 13.133], [-0.207, -3.145, 13.272], [-3.277, -2.48, 13.322], [-3.33, -9.627, 15.242], [-4.971, -4.291, 15.251], [-0.218, -10.309, 15.42], [-1.848, -4.922, 15.462], [-0.343, -1.782, 16.05], [1.231, -7.177, 15.972], [-1.846, -7.763, 16.189], [-3.46, -2.399, 16.301], [-0.458, -8.911, 18.042], [-2.011, -3.525, 18.165], [-5.128, -4.154, 18.27], [-3.564, -9.514, 18.248], [-3.618, -1.02, 19.029], [-2.103, -6.369, 18.992], [0.984, -7.025, 19.078], [-0.514, -1.666, 19.105], [-3.777, -8.162, 20.992], [-5.269, -2.812, 21.002], [-2.188, -3.306, 21.328], [-0.745, -8.806, 20.981]]}, "structure_relaxed_in_r2scan": {"lattice_angstrom": [[-6.212, 0.0, 0.0], [3.106, -10.759, 0.0], [-2.189, -2.44, 36.975]], "species": ["Y", "Y", "Ga", "Ga", "Ga", "Ga", "Y", "Y", "Y", "Y", "Y", "N", "N", "N", "N", "N", "N", "N", "N", "Al", "Al", "Al", "Al", "Al", "Al", "Al", "Al", "N", "N", "N", "N", "N", "N", "N", "N", "Al", "Al", "Al", "Al", "Al", "Al", "Al", "Al", "N", "N", "N", "N", "N", "N", "N", "N", "Al", "Al", "Al", "Al", "Al", "Al", "Al", "Al", "N", "N", "N", "N", "N", "N", "N", "N", "Al", "Al", "Al", "Al", "Al", "Al", "Al", "Al", "N", "N", "N", "N", "N", "N", "N", "N", "Al", "Al", "Al", "Al", "Al", "Al", "Al", "Al", "N", "N", "N", "N", "N", "N", "N", "N", "Al", "Al", "Al", "Al", "Al", "Al", "Al", "Al", "N", "N", "N", "N", "N", "N", "N", "N", "Al", "Al", "Al", "Al", "Al", "Al", "Al", "Al", "N", "N", "N", "N", "N", "N", "N", "N", "Al", "Al", "Al", "Al", "Al", "Al", "Al", "Al", "N", "N", "N", "N", "N", "N", "N", "N", "Al", "Al", "Al", "Al", "Al", "Al", "Al", "Al", "Ga", "Ga", "Ga", "Y", "Y", "Y", "Ga", "Y", "Ga", "Ga", "Y", "Y", "Y", "Y", "Ga", "Ga", "Ga", "Ga", "Y", "Y", "Y", "Y", "Ga", "Ga", "Ga", "Ga", "Y", "Y"], "cartesian_positions_angstrom": [[-1.4, -8.404, -15.172], [-3.288, -2.976, -15.143], [-0.235, -3.588, -14.848], [1.583, -8.776, -14.649], [-3.064, -6.476, -13.791], [-4.801, -4.569, -13.219], [-2.907, -0.038, -12.747], [-2.878, -9.071, -12.233], [0.188, -7.184, -12.154], [0.392, -2.011, -12.11], [-1.969, -4.433, -12.07], [-1.506, -2.738, -10.384], [1.573, -8.06, -10.361], [-3.087, -10.731, -10.353], [-0.056, -5.466, -10.286], [-1.571, -8.101, -10.284], [-3.081, -0.021, -10.352], [-3.057, -5.295, -10.181], [-4.721, -2.637, -10.182], [1.602, -6.228, -9.703], [-1.534, -0.912, -9.748], [0.004, -9.006, -9.706], [0.004, -3.672, -9.638], [-1.587, -6.32, -9.616], [-4.63, -0.839, -9.648], [-3.156, -3.511, -9.621], [-3.125, -8.957, -9.559], [1.555, -6.276, -7.78], [-1.541, -0.906, -7.813], [0.011, -8.973, -7.787], [-0.011, -3.607, -7.748], [-3.106, -3.555, -7.736], [-4.655, -0.867, -7.752], [-1.558, -6.299, -7.722], [-3.116, -8.968, -7.715], [-3.107, -5.37, -7.185], [-0.002, -5.397, -7.167], [0.02, -10.76, -7.181], [-4.671, -2.674, -7.18], [1.539, -8.055, -7.165], [-1.549, -2.684, -7.168], [-0.007, -0.011, -7.162], [-1.539, -8.082, -7.156], [-1.549, -8.078, -5.263], [-3.109, -5.376, -5.276], [-4.664, -2.684, -5.276], [1.55, -8.064, -5.27], [0.002, -5.381, -5.267], [-1.551, -2.684, -5.27], [-3.097, 0.0, -5.278], [-0.004, -0.003, -5.268], [-3.108, -8.967, -4.681], [1.554, -6.272, -4.678], [0.0, -3.586, -4.682], [0.003, -8.969, -4.675], [-1.555, -6.276, -4.685], [-3.109, -3.584, -4.687], [-4.656, -0.896, -4.684], [-1.552, -0.899, -4.674], [-3.106, -8.966, -2.781], [1.553, -6.276, -2.781], [0.0, -3.586, -2.781], [0.0, -8.966, -2.781], [-1.553, -6.276, -2.781], [-3.106, -3.586, -2.781], [-4.659, -0.897, -2.781], [-1.553, -0.897, -2.781], [-1.553, -8.069, -2.193], [-3.106, -5.38, -2.193], [-4.659, -2.69, -2.193], [1.553, -8.069, -2.193], [0.0, -5.38, -2.193], [-1.553, -2.69, -2.193], [-3.106, 0.0, -2.193], [0.0, 0.0, -2.193], [-1.553, -8.069, -0.294], [-3.106, -5.38, -0.294], [-4.659, -2.69, -0.294], [1.553, -8.069, -0.294], [0.0, -5.38, -0.294], [-1.553, -2.69, -0.294], [-3.106, 0.0, -0.294], [0.0, 0.0, -0.294], [-3.106, -8.966, 0.294], [1.553, -6.276, 0.294], [0.0, -3.586, 0.294], [0.0, -8.966, 0.294], [-1.553, -6.276, 0.294], [-3.106, -3.586, 0.294], [-4.659, -0.897, 0.294], [-1.553, -0.897, 0.294], [-3.106, -8.966, 2.193], [1.553, -6.276, 2.193], [0.0, -3.586, 2.193], [0.0, -8.966, 2.193], [-1.553, -6.276, 2.193], [-3.106, -3.586, 2.193], [-4.659, -0.897, 2.193], [-1.553, -0.897, 2.193], [-1.553, -8.069, 2.781], [-3.106, -5.38, 2.781], [-4.659, -2.69, 2.781], [1.553, -8.069, 2.781], [0.0, -5.38, 2.781], [-1.553, -2.69, 2.781], [-3.106, 0.0, 2.781], [0.0, 0.0, 2.781], [-1.56, -8.067, 4.674], [-3.106, -5.373, 4.684], [-4.66, -2.688, 4.677], [1.555, -8.072, 4.684], [0.001, -5.373, 4.677], [-1.55, -2.684, 4.68], [-3.111, -0.005, 4.69], [-0.001, 0.001, 4.676], [-3.101, -8.976, 5.277], [1.55, -6.276, 5.264], [0.001, -3.579, 5.276], [-0.01, -8.963, 5.258], [-1.549, -6.275, 5.262], [-3.106, -3.573, 5.27], [-4.673, -0.901, 5.281], [-1.546, -0.894, 5.279], [-0.026, -8.957, 7.146], [1.549, -6.286, 7.166], [-1.541, -6.272, 7.159], [-3.104, -3.572, 7.169], [-1.542, -0.887, 7.183], [0.004, -3.577, 7.178], [-3.094, -8.983, 7.186], [-4.686, -0.903, 7.185], [1.544, -8.101, 7.716], [-3.121, 0.004, 7.71], [-3.101, -5.374, 7.71], [0.005, -5.361, 7.753], [-1.56, -8.053, 7.781], [-1.549, -2.682, 7.779], [-4.655, -2.69, 7.796], [-0.004, -0.003, 7.838], [1.531, -8.134, 9.594], [-0.028, -10.746, 9.558], [-3.117, -5.404, 9.584], [0.038, -5.342, 9.669], [-1.556, -2.693, 9.683], [-1.57, -8.014, 9.71], [-4.638, -2.696, 9.714], [-0.022, -0.011, 9.829], [1.564, -6.363, 10.087], [-0.03, -8.981, 10.259], [-1.542, -6.191, 10.291], [-4.594, -0.896, 10.33], [-1.67, -0.904, 10.307], [-3.132, -8.919, 10.358], [-3.085, -3.656, 10.301], [-0.003, -3.543, 10.379], [-0.121, -10.336, 12.495], [-1.944, -4.834, 12.567], [1.445, -8.257, 12.976], [-0.057, -0.063, 12.826], [1.302, -5.363, 12.955], [-1.717, -7.743, 13.188], [-0.29, -2.921, 13.23], [-3.345, -2.264, 13.338], [-3.401, -9.432, 15.346], [-5.058, -4.006, 15.412], [-0.299, -10.078, 15.517], [-1.913, -4.694, 15.533], [-0.434, -1.557, 16.136], [1.139, -6.951, 16.091], [-1.973, -7.528, 16.288], [-3.538, -2.14, 16.378], [-0.575, -8.671, 18.117], [-2.115, -3.281, 18.258], [-5.207, -3.919, 18.399], [-3.664, -9.279, 18.342], [-3.744, -0.769, 19.096], [-2.224, -6.12, 19.04], [0.865, -6.801, 19.168], [-0.627, -1.424, 19.201], [-3.91, -7.937, 21.09], [-5.407, -2.644, 21.075], [-2.34, -3.091, 21.434], [-0.872, -8.534, 21.013]]}}, {"contact_face": "(111)", "contact_strains_percent": [6.6, -6.2], "area_angstrom2": 66.8, "formula": "Al72Ga19N72Y20", "electron_barrier_eV": 2.22, "hole_barrier_eV": 3.38, "interface_energy_J_per_m2": 1.66, "rough_electron_barrier_at_the_opposite_face_eV": 2.65, "k_mesh": [4, 4, 1], "largest_force_eV_per_angstrom": 0.046, "relaxation_settled": true, "thickest_mixed_layer_angstrom": 0.0, "contact_atoms": 39, "contact_atoms_over_3.6_angstrom_from_the_semiconductors": 24, "structure_from_the_learned_potential": {"lattice_angstrom": [[-6.212, 0.0, 0.0], [3.106, -10.759, 0.0], [-2.741, 2.928, 36.702]], "species": ["Y", "Y", "Ga", "Ga", "Ga", "Ga", "Y", "Y", "Ga", "Y", "Y", "N", "N", "N", "N", "N", "N", "N", "N", "Al", "Al", "Al", "Al", "Al", "Al", "Al", "Al", "N", "N", "N", "N", "N", "N", "N", "N", "Al", "Al", "Al", "Al", "Al", "Al", "Al", "Al", "N", "N", "N", "N", "N", "N", "N", "N", "Al", "Al", "Al", "Al", "Al", "Al", "Al", "Al", "N", "N", "N", "N", "N", "N", "N", "N", "Al", "Al", "Al", "Al", "Al", "Al", "Al", "Al", "N", "N", "N", "N", "N", "N", "N", "N", "Al", "Al", "Al", "Al", "Al", "Al", "Al", "Al", "N", "N", "N", "N", "N", "N", "N", "N", "Al", "Al", "Al", "Al", "Al", "Al", "Al", "Al", "N", "N", "N", "N", "N", "N", "N", "N", "Al", "Al", "Al", "Al", "Al", "Al", "Al", "Al", "N", "N", "N", "N", "N", "N", "N", "N", "Al", "Al", "Al", "Al", "Al", "Al", "Al", "Al", "N", "N", "N", "N", "N", "N", "N", "N", "Al", "Al", "Al", "Al", "Al", "Al", "Al", "Al", "Ga", "Ga", "Ga", "Y", "Y", "Y", "Ga", "Y", "Ga", "Ga", "Y", "Y", "Y", "Y", "Ga", "Ga", "Ga", "Ga", "Y", "Y", "Y", "Y", "Ga", "Ga", "Ga", "Ga", "Y", "Y"], "cartesian_positions_angstrom": [[1.286, -5.219, -15.022], [-0.25, -10.612, -14.94], [1.417, -8.095, -14.791], [-3.275, -2.824, -14.603], [-3.051, -6.7, -13.395], [-1.633, -1.426, -13.231], [-3.308, -9.649, -12.447], [-5.098, -2.202, -12.336], [-0.193, -10.552, -12.148], [-1.893, -4.376, -12.068], [-0.08, -7.408, -12.053], [-0.072, -5.441, -10.46], [1.546, -8.082, -10.403], [-3.089, -10.73, -10.343], [-1.56, -2.776, -10.346], [-1.501, -8.083, -10.294], [-3.066, -5.294, -10.27], [-4.691, -2.671, -10.216], [-3.104, -0.018, -10.192], [1.596, -6.237, -9.782], [-1.519, -0.949, -9.757], [-0.012, -3.648, -9.669], [-3.087, -8.93, -9.647], [-1.595, -6.293, -9.638], [-4.684, -0.86, -9.606], [0.032, -8.996, -9.602], [-3.143, -3.542, -9.586], [1.548, -6.272, -7.851], [-1.54, -0.913, -7.821], [-0.005, -3.612, -7.788], [-3.106, -8.956, -7.778], [-1.555, -6.284, -7.768], [0.015, -8.969, -7.744], [-4.668, -0.888, -7.742], [-3.114, -3.571, -7.73], [-3.116, -5.381, -7.181], [0.004, -5.396, -7.174], [-1.546, -2.689, -7.168], [1.558, -8.049, -7.171], [3.09, -10.757, -7.168], [-3.087, -0.017, -7.167], [-4.677, -2.688, -7.156], [-1.547, -8.074, -7.155], [-1.552, -8.073, -5.274], [-3.11, -5.385, -5.287], [-4.667, -2.691, -5.272], [1.556, -8.062, -5.283], [0.002, -5.386, -5.284], [-1.549, -2.69, -5.278], [-3.1, -0.006, -5.278], [-0.006, 0.003, -5.279], [-3.107, -8.965, -4.673], [1.553, -6.276, -4.67], [-0.002, -3.591, -4.672], [0.004, -8.968, -4.678], [-1.555, -6.278, -4.678], [-3.108, -3.588, -4.682], [-4.661, -0.895, -4.678], [-1.552, -0.899, -4.67], [-3.106, -8.966, -2.781], [1.553, -6.276, -2.781], [0.0, -3.586, -2.781], [0.0, -8.966, -2.781], [-1.553, -6.276, -2.781], [-3.106, -3.586, -2.781], [-4.659, -0.897, -2.781], [-1.553, -0.897, -2.781], [-1.553, -8.069, -2.193], [-3.106, -5.38, -2.193], [-4.659, -2.69, -2.193], [1.553, -8.069, -2.193], [0.0, -5.38, -2.193], [-1.553, -2.69, -2.193], [-3.106, 0.0, -2.193], [0.0, 0.0, -2.193], [-1.553, -8.069, -0.294], [-3.106, -5.38, -0.294], [-4.659, -2.69, -0.294], [1.553, -8.069, -0.294], [0.0, -5.38, -0.294], [-1.553, -2.69, -0.294], [-3.106, 0.0, -0.294], [0.0, 0.0, -0.294], [-3.106, -8.966, 0.294], [1.553, -6.276, 0.294], [0.0, -3.586, 0.294], [0.0, -8.966, 0.294], [-1.553, -6.276, 0.294], [-3.106, -3.586, 0.294], [-4.659, -0.897, 0.294], [-1.553, -0.897, 0.294], [-3.106, -8.966, 2.193], [1.553, -6.276, 2.193], [0.0, -3.586, 2.193], [0.0, -8.966, 2.193], [-1.553, -6.276, 2.193], [-3.106, -3.586, 2.193], [-4.659, -0.897, 2.193], [-1.553, -0.897, 2.193], [-1.553, -8.069, 2.781], [-3.106, -5.38, 2.781], [-4.659, -2.69, 2.781], [1.553, -8.069, 2.781], [0.0, -5.38, 2.781], [-1.553, -2.69, 2.781], [-3.106, 0.0, 2.781], [0.0, 0.0, 2.781], [-1.553, -8.07, 4.691], [-3.102, -5.386, 4.705], [-4.662, -2.695, 4.694], [1.55, -8.07, 4.695], [-0.002, -5.381, 4.688], [-1.547, -2.686, 4.684], [-3.103, 0.008, 4.688], [-0.003, 0.007, 4.698], [-3.106, -8.954, 5.269], [1.544, -6.279, 5.26], [-0.007, -3.595, 5.261], [-0.004, -8.959, 5.272], [-1.542, -6.286, 5.27], [-3.095, -3.582, 5.244], [-4.654, -0.893, 5.239], [-1.558, -0.896, 5.256], [-4.647, -0.897, 7.142], [-3.081, -3.574, 7.154], [1.539, -6.276, 7.176], [-1.562, -0.895, 7.179], [-3.107, -8.949, 7.198], [-0.012, -3.601, 7.192], [-0.011, -8.952, 7.201], [-1.533, -6.293, 7.201], [-4.653, -2.696, 7.667], [-3.103, -5.379, 7.665], [-6.201, -0.005, 7.682], [-0.01, -10.745, 7.734], [1.544, -8.059, 7.767], [-1.545, -2.676, 7.754], [0.006, -5.388, 7.781], [-1.56, -8.072, 7.802], [-3.105, -5.36, 9.53], [-4.648, -2.717, 9.556], [-6.173, -0.053, 9.562], [-0.036, -10.721, 9.665], [1.541, -8.063, 9.702], [-1.537, -2.652, 9.751], [0.012, -5.399, 9.781], [-1.592, -8.073, 9.822], [-3.113, -3.597, 10.159], [-4.652, -0.96, 10.158], [-1.547, -0.798, 10.226], [-3.163, -9.087, 10.25], [-1.622, -6.226, 10.27], [0.049, -3.574, 10.286], [1.64, -6.267, 10.292], [0.01, -8.953, 10.385], [-3.042, -4.988, 12.437], [1.952, -10.271, 12.54], [-4.742, -2.847, 12.525], [-1.598, -2.404, 12.833], [-2.905, -7.712, 12.97], [0.123, -5.476, 13.109], [0.194, -8.406, 13.308], [-4.435, -0.112, 13.469], [1.603, -7.335, 15.31], [-2.858, -1.95, 15.463], [1.722, -10.207, 15.545], [-3.017, -4.835, 15.449], [-1.342, -8.078, 16.1], [0.19, -2.644, 16.034], [0.09, -5.525, 16.195], [-4.478, -0.216, 16.414], [-4.593, -4.549, 18.03], [0.133, -9.946, 18.166], [-3.031, -2.09, 18.458], [1.624, -7.44, 18.357], [-1.42, -5.294, 18.861], [-2.991, -10.675, 19.013], [0.11, -2.795, 19.13], [-1.468, -8.162, 19.159], [-4.614, -1.848, 21.178], [0.087, -7.145, 21.062], [0.071, -10.069, 21.103], [-4.419, -4.72, 20.981]]}, "structure_relaxed_in_r2scan": {"lattice_angstrom": [[-6.212, 0.0, 0.0], [3.106, -10.759, 0.0], [-2.776, 2.803, 36.733]], "species": ["Y", "Y", "Ga", "Ga", "Ga", "Ga", "Y", "Y", "Ga", "Y", "Y", "N", "N", "N", "N", "N", "N", "N", "N", "Al", "Al", "Al", "Al", "Al", "Al", "Al", "Al", "N", "N", "N", "N", "N", "N", "N", "N", "Al", "Al", "Al", "Al", "Al", "Al", "Al", "Al", "N", "N", "N", "N", "N", "N", "N", "N", "Al", "Al", "Al", "Al", "Al", "Al", "Al", "Al", "N", "N", "N", "N", "N", "N", "N", "N", "Al", "Al", "Al", "Al", "Al", "Al", "Al", "Al", "N", "N", "N", "N", "N", "N", "N", "N", "Al", "Al", "Al", "Al", "Al", "Al", "Al", "Al", "N", "N", "N", "N", "N", "N", "N", "N", "Al", "Al", "Al", "Al", "Al", "Al", "Al", "Al", "N", "N", "N", "N", "N", "N", "N", "N", "Al", "Al", "Al", "Al", "Al", "Al", "Al", "Al", "N", "N", "N", "N", "N", "N", "N", "N", "Al", "Al", "Al", "Al", "Al", "Al", "Al", "Al", "N", "N", "N", "N", "N", "N", "N", "N", "Al", "Al", "Al", "Al", "Al", "Al", "Al", "Al", "Ga", "Ga", "Ga", "Y", "Y", "Y", "Ga", "Y", "Ga", "Ga", "Y", "Y", "Y", "Y", "Ga", "Ga", "Ga", "Ga", "Y", "Y", "Y", "Y", "Ga", "Ga", "Ga", "Ga", "Y", "Y"], "cartesian_positions_angstrom": [[1.298, -5.216, -15.02], [-0.21, -10.572, -14.899], [1.491, -8.085, -14.794], [-3.276, -2.805, -14.601], [-3.07, -6.687, -13.361], [-1.702, -1.497, -13.14], [-3.27, -9.666, -12.46], [-5.093, -2.265, -12.326], [-0.236, -10.531, -12.129], [-1.923, -4.402, -12.097], [-0.012, -7.39, -12.077], [-0.061, -5.434, -10.416], [1.547, -8.078, -10.368], [-3.098, -10.726, -10.316], [-1.552, -2.765, -10.292], [-1.505, -8.078, -10.264], [-3.062, -5.293, -10.208], [-4.688, -2.674, -10.186], [-3.113, -0.013, -10.166], [1.598, -6.233, -9.772], [-1.526, -0.939, -9.759], [-0.012, -3.648, -9.661], [-3.086, -8.927, -9.647], [-1.585, -6.293, -9.639], [-4.689, -0.86, -9.614], [0.022, -8.991, -9.607], [-3.133, -3.54, -9.578], [1.548, -6.274, -7.821], [-1.541, -0.91, -7.799], [-0.004, -3.614, -7.761], [-3.107, -8.955, -7.76], [-1.55, -6.283, -7.744], [0.015, -8.968, -7.727], [-4.671, -0.887, -7.728], [-3.114, -3.566, -7.704], [-3.114, -5.378, -7.19], [0.006, -5.395, -7.171], [-1.545, -2.686, -7.171], [1.558, -8.05, -7.174], [3.089, -10.755, -7.174], [-3.089, -0.015, -7.177], [-4.678, -2.685, -7.16], [-1.546, -8.073, -7.163], [-1.552, -8.072, -5.265], [-3.11, -5.383, -5.278], [-4.667, -2.688, -5.262], [1.556, -8.06, -5.273], [0.004, -5.384, -5.27], [-1.549, -2.688, -5.268], [-3.101, -0.004, -5.272], [-0.006, 0.006, -5.27], [-3.107, -8.964, -4.681], [1.555, -6.274, -4.677], [-0.002, -3.589, -4.679], [0.004, -8.968, -4.686], [-1.555, -6.277, -4.685], [-3.107, -3.586, -4.69], [-4.661, -0.893, -4.686], [-1.552, -0.898, -4.678], [-3.106, -8.966, -2.781], [1.553, -6.276, -2.781], [0.0, -3.586, -2.781], [0.0, -8.966, -2.781], [-1.553, -6.276, -2.781], [-3.106, -3.586, -2.781], [-4.659, -0.897, -2.781], [-1.553, -0.897, -2.781], [-1.553, -8.069, -2.193], [-3.106, -5.38, -2.193], [-4.659, -2.69, -2.193], [1.553, -8.069, -2.193], [0.0, -5.38, -2.193], [-1.553, -2.69, -2.193], [-3.106, 0.0, -2.193], [0.0, 0.0, -2.193], [-1.553, -8.069, -0.294], [-3.106, -5.38, -0.294], [-4.659, -2.69, -0.294], [1.553, -8.069, -0.294], [0.0, -5.38, -0.294], [-1.553, -2.69, -0.294], [-3.106, 0.0, -0.294], [0.0, 0.0, -0.294], [-3.106, -8.966, 0.294], [1.553, -6.276, 0.294], [0.0, -3.586, 0.294], [0.0, -8.966, 0.294], [-1.553, -6.276, 0.294], [-3.106, -3.586, 0.294], [-4.659, -0.897, 0.294], [-1.553, -0.897, 0.294], [-3.106, -8.966, 2.193], [1.553, -6.276, 2.193], [0.0, -3.586, 2.193], [0.0, -8.966, 2.193], [-1.553, -6.276, 2.193], [-3.106, -3.586, 2.193], [-4.659, -0.897, 2.193], [-1.553, -0.897, 2.193], [-1.553, -8.069, 2.781], [-3.106, -5.38, 2.781], [-4.659, -2.69, 2.781], [1.553, -8.069, 2.781], [0.0, -5.38, 2.781], [-1.553, -2.69, 2.781], [-3.106, 0.0, 2.781], [0.0, 0.0, 2.781], [-1.556, -8.068, 4.681], [-3.104, -5.38, 4.69], [-4.662, -2.692, 4.686], [1.547, -8.068, 4.683], [-0.003, -5.376, 4.68], [-1.55, -2.683, 4.678], [-3.106, 0.007, 4.68], [-0.006, 0.006, 4.689], [-3.11, -8.955, 5.276], [1.545, -6.276, 5.267], [-0.009, -3.59, 5.274], [-0.007, -8.96, 5.279], [-1.546, -6.282, 5.275], [-3.098, -3.58, 5.261], [-4.657, -0.892, 5.255], [-1.561, -0.894, 5.272], [-4.653, -0.896, 7.145], [-3.086, -3.572, 7.158], [1.543, -6.276, 7.165], [-1.57, -0.892, 7.182], [-3.114, -8.951, 7.182], [-0.015, -3.592, 7.188], [-0.016, -8.955, 7.187], [-1.539, -6.285, 7.179], [-4.656, -2.692, 7.711], [-3.103, -5.378, 7.703], [-6.206, -0.001, 7.714], [-0.02, -10.74, 7.772], [1.537, -8.062, 7.782], [-1.549, -2.674, 7.793], [0.004, -5.388, 7.794], [-1.564, -8.065, 7.809], [-3.097, -5.368, 9.56], [-4.644, -2.713, 9.585], [-6.182, -0.035, 9.582], [-0.041, -10.723, 9.688], [1.533, -8.071, 9.692], [-1.535, -2.65, 9.771], [0.02, -5.401, 9.735], [-1.589, -8.062, 9.754], [-3.113, -3.606, 10.212], [-4.667, -0.956, 10.236], [-1.552, -0.788, 10.259], [-3.149, -9.052, 10.262], [-1.595, -6.235, 10.309], [0.055, -3.596, 10.307], [1.631, -6.279, 10.316], [-0.017, -8.935, 10.411], [-2.995, -5.016, 12.48], [2.04, -10.291, 12.578], [-4.716, -2.856, 12.586], [-1.554, -2.424, 12.858], [-2.743, -7.748, 13.066], [0.171, -5.446, 13.242], [0.244, -8.393, 13.233], [-4.374, -0.137, 13.52], [1.63, -7.318, 15.31], [-2.79, -1.922, 15.498], [1.828, -10.18, 15.582], [-2.915, -4.82, 15.518], [-1.297, -8.112, 16.186], [0.179, -2.667, 16.067], [0.11, -5.542, 16.247], [-4.474, -0.241, 16.465], [-4.563, -4.61, 18.076], [0.166, -10.008, 18.199], [-3.002, -2.156, 18.474], [1.648, -7.487, 18.37], [-1.407, -5.359, 18.903], [-2.983, -10.721, 19.084], [0.126, -2.83, 19.125], [-1.424, -8.218, 19.21], [-4.599, -1.909, 21.212], [0.128, -7.19, 21.041], [0.063, -10.105, 21.186], [-4.399, -4.776, 21.019]]}}], "notes_on_the_results": {"notes": ["the search could add or remove atoms at the chemical potentials given, as if from a reservoir, and the interface energy includes what that gained; had the two crystals been their only source, with pure elements left over, the same cells would give 1.95 J/m², or less if those elements reacted in turn"]}, "run_times": ["structure search with the learned potential PET-MAD, 3 runs (183 to 186 atoms): 804 to 1,090 s each on 16 vCPUs (AMD EPYC).", "r²SCAN relaxation in our DFT code, 3 runs (183 to 186 atoms): 157 to 474 s each on 16 vCPUs (AMD EPYC, Intel Xeon).", "r²SCAN single point in our DFT code (186 atoms): 499 s on 16 vCPUs (AMD EPYC).", "r²SCAN single point in our DFT code, 2 runs (183 atoms): 135 to 184 s each on 16 vCPUs (AMD EPYC)."]}